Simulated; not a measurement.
{"formula": "MnPtZn2", "space_group": "I4/mmm", "property": "orbital make-up of the electronic states", "method": {"name": "r²SCAN, with Löwdin's projections of the states", "program": "our DFT code", "known_error": "In our tests on 61 crystals, our DFT code and VASP agreed within 0.05 eV on a centre and 1 point on a share nine times in ten, but another choice of orbitals often changes a share by 10 to 60% of itself, and typically moves a centre by 0.1 eV, or by 0.3 for an early metal's d and 0.7 for a metal's p."}, "notes": ["Our DFT code projects the states on free atoms' orbitals, made orthogonal by Löwdin's method, and our own script averages over energy, so counts and shares are approximate.", "A shell's centre is the mean energy of the middle 80% of its filled states, over all its element's atoms, and its marks are the means around their 10% and 90% points. Its count includes its share of the bonds, so a formally empty shell has one too.", "In our tests against measurement (in arXiv:1505.05245 and arXiv:2007.11150), r²SCAN put the d states of Zn and Cd 1.6 to 3.2 eV too high.", "Energies are from the Fermi level, and states are counted down to −12 eV, or −17 for Zn 3d. A shell may have gaps between its marks, so its centre is a mean and needn't be a level. Weight in a distant band can pull a mark far out, and the centre too.", "Densities of states are of both spins, and are converged to about 5%, except beside narrow peaks and in dips. Those at the Fermi level are averaged over about 0.1 eV, so beside a steep edge they take in its tail.", "These states are calculated without spin–orbit coupling, which would split Pt 5d.", "The remaining notes are on the crystal's structure and ground state.", "r²SCAN can give a metal moments that are too large, or that the real one lacks, and can choose the wrong order."], "caution": "Some of these results are doubtful; see the notes after them.", "values": {"filled_shells": {"Mn 3d": {"electrons_per_atom": 5.6, "centre_eV": -3.21, "lower_mark_eV": -5.1, "upper_mark_eV": -1.4}, "Pt 5d": {"electrons_per_atom": 9.3, "centre_eV": -3.7, "lower_mark_eV": -5.9, "upper_mark_eV": -2.1}, "Zn 3d": {"electrons_per_atom": 10.0, "centre_eV": -7.61, "lower_mark_eV": -8.1, "upper_mark_eV": -6.9}}, "states_at_the_fermi_level_per_eV_per_atom": 0.25, "mean_states_per_eV_per_atom_in_ranges_from_the_fermi_level": {"−1.5 to 0 eV": 0.36, "−0.3 to 0 eV": 0.33, "0 to 0.3 eV": 0.21, "0 to 1.5 eV": 0.4}, "shares_at_the_fermi_level_percent": {"Mn 3d": 26, "Pt 5d": 13, "Zn 3d": 1, "the rest": 60}, "states_at_the_fermi_level_per_eV_per_atom_of_its_element": {"Mn 3d": 0.25, "Pt 5d": 0.12, "Zn 3d": 0.006}}, "structure": {"cell": {"a": 3.856, "c": 7.634}, "sites": [["Mn", "2a", 0, 0, 0], ["Pt", "2b", 0, 0, 0.5], ["Zn", "4d", 0, 0.5, 0.25]], "relaxed_in": "r²SCAN", "starting_structure": "a calculated one from the Open Quantum Materials Database"}, "ground_state": {"method": "r²SCAN", "program": "our DFT code", "energy_above_hull_meV_per_atom": 0, "magnetic_order": "antiferromagnetic"}, "notes_on_the_results": {"notes": ["Within 1.5 eV of the Fermi level the density of states, per eV and atom and averaged over about 0.1 eV, is highest (0.97) at +1.35 eV. Within 1.5 eV of the Fermi level it is lowest (0.19) at +0.60 eV.", "The rest of the states lies in shells that aren't named, such as most elements' outer s, or in no orbital, as between the atoms. At the Fermi level it is so large that the named shells are a poor description. Most metals' empty p shells aren't projected on, so their neighbours' counts and shares take in part of that weight.", "The remaining notes are on the crystal's structure and ground state.", "In its magnetic order, a distortion strains the crystal by up to 1.8%, which is averaged out in the structure that is given."]}, "run_times": {"this_property": ["Our DFT code, r²SCAN single point with density of states (8 atoms, 11×11×11 k-mesh, 19×19×19 k-mesh for the density of states, spin-polarised): 1.8 min on 16 vCPUs (AMD EPYC)."]}}